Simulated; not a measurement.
{"formula": "CaC2", "space_group": "C2/m", "property": "Seebeck coefficient against doping and temperature", "of": {"carriers": "holes"}, "method": {"name": "Boltzmann equation at a constant relaxation time, on HSE06's bands with spin–orbit coupling", "program": "The DFT code and BoltzTraP2 26.3.1", "known_error": "In our only tests with gaps over 1 eV in r²SCAN, on three oxides and TiCoSb, whose gaps reach 2.2 eV, it fell short of all 14 measured coefficients, typically by a third. Our tests had bands that were fitted to HSE06's levels at fewer k-points."}, "notes": ["Each mass is that of one parabolic band with as many holes and the same conductivity or Seebeck coefficient.", "The values without an axis are for grains of all orientations side by side. In so low a symmetry the axes are the conductivity's principal ones, which are found anew at each doping and temperature.", "While one sign of carrier conducts, the coefficient depends on how the relaxation time changes with energy, and not on its length. The second set of values has scattering in proportion to the density of states, which in doped crystals missed measurements by more, nearly always falling short, and sometimes had the wrong sign.", "Doping only moves the Fermi level in the static crystal's bands, which is crude at 10²¹ per cm³. Phonon drag and polarons are left out, and whether the crystal can be so doped or so heated isn't calculated.", "The remaining notes are on the crystal's structure and ground state.", "The gap in r²SCAN is typically 20 to 30% too narrow, by our tests."], "caution": "Some of these results are doubtful; see the notes after them.", "values": {"net_doping_per_cm3": [1e+18, 1e+19, 1e+20, 1e+21], "seebeck_coefficient_microvolt_per_K": {"300 K": [758, 560, 363, 178], "600 K": [835, 637, 439, 243], "900 K": [872, 673, 475, 277]}, "seebeck_coefficient_with_scattering_by_density_of_states_microvolt_per_K": {"300 K": [698, 500, 304, 134], "600 K": [797, 599, 401, 210], "900 K": [843, 645, 447, 251]}, "seebeck_coefficient_by_axis_microvolt_per_K": {"best conducting": {"300 K": [757, 558, 362, 179], "600 K": [832, 634, 435, 239], "900 K": [864, 666, 467, 269]}, "second": {"300 K": [742, 543, 346, 158], "600 K": [819, 621, 423, 229], "900 K": [868, 670, 492, 294]}, "third": {"300 K": [791, 593, 395, 204], "600 K": [860, 661, 463, 265], "900 K": [889, 691, 472, 276]}}, "conductivity_over_relaxation_time_1e18_per_ohm_m_s": {"300 K": [0.0086, 0.086, 0.85, 7.9], "600 K": [0.0069, 0.069, 0.69, 6.7], "900 K": [0.0059, 0.059, 0.58, 5.7]}, "conductivity_over_relaxation_time_by_axis_1e18_per_ohm_m_s": {"best conducting": {"300 K": [0.013, 0.13, 1.3, 12], "600 K": [0.01, 0.1, 1.0, 9.8], "900 K": [0.0084, 0.084, 0.83, 8.1]}, "second": {"300 K": [0.0082, 0.082, 0.81, 7.0], "600 K": [0.0057, 0.057, 0.57, 5.3], "900 K": [0.0046, 0.046, 0.46, 4.6]}, "third": {"300 K": [0.0048, 0.048, 0.48, 5.0], "600 K": [0.0049, 0.049, 0.49, 4.9], "900 K": [0.0046, 0.046, 0.46, 4.4]}}, "fermi_level_below_the_valence_band_top_eV": {"300 K": [-0.16, -0.1, -0.04, 0.03], "600 K": [-0.39, -0.27, -0.15, -0.02], "900 K": [-0.63, -0.45, -0.27, -0.08]}, "conductivity_mass_in_electron_masses": {"300 K": [3.3, 3.3, 3.3, 3.6], "600 K": [4.1, 4.1, 4.1, 4.2], "900 K": [4.8, 4.8, 4.8, 5.0]}, "seebeck_mass_in_electron_masses": {"300 K": [7.8, 7.8, 7.8, 7.9], "600 K": [7.0, 7.0, 7.0, 6.9], "900 K": [6.2, 6.2, 6.2, 6.1]}, "highest_power_factor_over_relaxation_time_1e10_W_per_m_K2_s": {"300 K": 25, "600 K": 39, "900 K": 44}, "doping_at_that_power_factor_per_cm3": {"300 K": 1e+21, "600 K": 1e+21, "900 K": 1e+21}, "seebeck_coefficient_at_that_power_factor_microvolt_per_K": {"300 K": 178, "600 K": 243, "900 K": 277}, "gap_of_these_bands_eV": 3.59}, "structure": {"cell": {"a": 7.172, "b": 3.824, "c": 7.393, "beta": 107.03}, "sites": [["Ca", "4i", 0.2033, 0, 0.2465], ["C", "4i", 0.0792, 0, 0.5641], ["C", "4i", 0.4516, 0, 0.058]], "relaxed_in": "r²SCAN", "starting_structure": "a calculated one from the Materials Project"}, "ground_state": {"method": "r²SCAN", "program": "dft", "energy_above_hull_meV_per_atom": 90, "magnetic_order": "none"}, "notes_on_the_results": {"notes": ["HSE06's levels were calculated at every k-point. A rough fit to them, from r²SCAN's bands, served only to choose the first of those k-points.", "The bands have a gap of 3.59 eV, against a gap of 2.61 eV in r²SCAN with spin–orbit coupling.", "Within 0.3 eV of their top, the valence bands have maxima at a point near k = (0.76, 0, −0.25) (2 valleys), at Γ (one valley), at the zone-boundary point k = (1, 0, −0.5) (one valley, 0.16 eV lower) and at the zone-boundary point k = (0, 0, 0.5) (one valley, 0.25 eV lower). Here k is in the reciprocal axes of the conventional cell. Valleys with a barrier of under 15 meV between them count as one. Where two bands cross, the interpolation can make the crossing look like a valley.", "The sums count the calculated bands' states within 1.2 eV of the band edges, with BoltzTraP2's limit on the Fermi function's argument (fd._FD_XMAX) set to 60. For the second set, our script finds the mean squared velocity at each energy in bins of 0.005 meV, on up to eight randomly shifted k-meshes.", "BoltzTraP2 interpolated the bands from 520 k-points that symmetry leaves distinct, and misses further points near the edges by about 1 meV. As a check, the sums were repeated with those further points in the interpolation, with other random shifts. That changes the given tables of Seebeck coefficients and conductivities by 1% or less, with a coefficient's size taken as at least 86 μV/K and at most 500.", "The highest power factor is sought among the dopings of 10¹⁷ to 10²¹ per cm³ that give the coefficient the carriers' own sign, and leave the Fermi level within 0.5 eV of the gap. At 300, 600 and 900 K it is still rising at one of those limits."]}, "run_times": {"this_property": ["r²SCAN+SOC single point with band energies, 5 runs (6 atoms, 100 k-points): from 5 s (bands at 33 k-points) to 19 s (bands at 310 k-points) on 16 vCPUs (AMD EPYC), summing to 51 s.", "r²SCAN+SOC single point with band energies (6 atoms, 100 k-points, bands at 21 k-points): 11 s on 4 vCPUs (AMD EPYC).", "Gaussian-process model of a hybrid's correction to the bands, 4 runs: 2 to 3 s each on 4 vCPUs (Intel Xeon), summing to 10 s.", "HSE06+SOC single point with band energies, 3 runs (6 atoms, 64 k-points, light settings): from 20 s to 22 s (both of those: bands at 20 k-points) on 16 vCPUs (AMD EPYC), summing to 64 s.", "HSE06+SOC single point with band energies, 4 runs (6 atoms, 64 k-points, light settings): from 27 s (bands at 18 k-points) to 11 min (bands at 285 k-points) on 16 vCPUs (Intel Xeon), summing to 18 min.", "BoltzTraP2, band interpolation and Boltzmann transport, 2 runs (6 atoms, 6 bands): 16 s (560 irreducible k-points) and 21 s (520 irreducible k-points) on 4 vCPUs (AMD EPYC).", "BoltzTraP2, band interpolation and search for valleys (6 atoms, 6 bands, 520 irreducible k-points): 6 s on 4 vCPUs (AMD EPYC).", "Together these used 5.3 vCPU-hours."]}}